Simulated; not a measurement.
{"formula": "Np2Co2In", "space_group": "P4/mbm", "property": "plasma frequency and Fermi velocity", "method": {"name": "r²SCAN", "program": "The DFT code and BoltzTraP2 26.3.1", "known_error": "In our tests on 28 metals, its plasma frequencies missed the measured ones by 13% in the median and were mostly too high, most of all in the magnets Fe and FeSn, at 1.7 and 2.6 times the measured."}, "notes": ["BoltzTraP2 interpolated the bands from 686 irreducible k-points. The sums over the Fermi surface are at 300 K, without spin–orbit coupling. The plasma frequency is Drude's, unscreened. All electrons are taken to have one mean free path λ, which isn't calculated. Correlations that make electrons heavier are left out.", "In reality an actinide's 5f bands are much changed by spin–orbit coupling and by correlation, which are left out, so these figures are only a rough guide wherever those bands reach the Fermi level.", "These are the figures of the magnetic order that is given, and can change much with that order.", "The remaining notes are on the crystal's structure and ground state.", "r²SCAN puts the magnetic metals Cr, Fe and Co too low in energy beside many of their compounds, so one that has been made can seem unstable, most of all where that element is among its competing phases.", "A partly filled 5f shell has several states in r²SCAN, and a calculation can end in one that is up to 0.1 eV per atom above the lowest, with another gap and another ranking of the magnetic orders. In our tests, r²SCAN's volumes for metals with moments on uranium, plutonium or americium ran from 6% too small to 15% too large.", "The ground state's moments on neptunium are the spins alone, without the orbital moments that spin–orbit coupling brings. The real moments on neptunium, and their order, may be quite different, and in many such metals they vanish.", "DFT can miss strong correlation in the 5f bands of neptunium, so the real states at the Fermi level may be quite different.", "r²SCAN can give a metal moments that are too large, or that the real one lacks, and can choose the wrong order."], "values": {"plasma_frequency_eV": 2.77, "rms_fermi_velocity_1e5_m_per_s": 2.34, "resistivity_times_mean_free_path_1e-16_ohm_m2": 18.6, "lowest_plasma_frequency_eV": 2.65, "highest_plasma_frequency_eV": 3.01, "resistivity_times_mean_free_path_along_best_axis_1e-16_ohm_m2": 17.8, "resistivity_times_mean_free_path_along_worst_axis_1e-16_ohm_m2": 19.1, "spin_polarisation_of_current_percent": -44}, "structure": {"cell": {"a": 7.557, "c": 3.391}, "sites": [["Np", "4g", 0.1678, 0.6678, 0], ["Co", "4h", 0.3694, 0.8694, 0.5], ["In", "2b", 0, 0, 0.5]], "relaxed_in": "r²SCAN", "starting_structure": "a calculated one from the Open Quantum Materials Database"}, "ground_state": {"method": "r²SCAN", "program": "dft", "energy_above_hull_meV_per_atom": 50, "magnetic_order": "ferrimagnetic"}, "notes_on_the_results": {"notes": ["The plasma frequency is 2.65 eV in the ab plane and 3.01 along c, with a root mean square of 2.77.", "The resistivity times λ is 19.1 × 10⁻¹⁶ Ω m² in the ab plane and 17.8 along c, with a harmonic mean of 18.6.", "The mean plasma frequency is 1.47 eV for the majority spin and 2.35 eV for the minority spin, which add in squares. In these sums the two spins have 0.81 and 0.23 states per eV and atom, with root-mean-square velocities of 1.40 and 4.24 × 10⁵ m/s. With one relaxation time, the current's spin polarisation is 44%, in favour of the minority spin."]}, "run_times": {"this_property": ["r²SCAN single point with band energies, 8 runs (10 atoms, 450 k-points, spin-polarised): from 82 s (bands at 120 k-points) to 1.9 min (bands at 343 k-points) on 16 vCPUs (AMD EPYC), summing to 13 min.", "BoltzTraP2, band interpolation and Boltzmann transport, 4 runs (10 atoms): from 7 s (21 bands, 54 irreducible k-points) to 18 s (23 bands, 686 irreducible k-points) on 4 vCPUs (AMD EPYC), summing to 40 s.", "Together these used 3.5 vCPU-hours."]}}